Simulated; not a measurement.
{"formula": "Cu2In3Ga9", "space_group": "Immm", "property": "Bader charges", "method": {"name": "r²SCAN, with Bader's analysis of the density", "program": "our DFT code", "known_error": "In our tests on over 100 crystals, our DFT code's and VASP's mean charges of an element differed by 0.01 e in the median, and by about 0.3 e at most, in perchlorates, where our DFT code's match a calculation with all the electrons."}, "notes": ["Sites are numbered by element in the order of the structure's list, and are given only where an element's atoms differ by 0.05 e or more.", "A Bader charge is not an oxidation state: in a salt it's usually smaller, and in an alloy it also counts how the atoms share the space.", "Our own script averages the atoms' charges, and gives any maximum of the density on a bond between two like atoms of a non-metal or metalloid to those atoms.", "Electrons between the atoms, as in an electride, count as an atom's unless the density has a maximum there."], "structure": {"cell": {"a": 4.195, "b": 10.41, "c": 11.913}, "sites": [["Cu", "4g", 0, 0.2828, 0], ["In", "2b", 0, 0.5, 0.5], ["In", "4j", 0.5, 0, 0.3232], ["Ga", "2c", 0.5, 0.5, 0], ["Ga", "8l", 0, 0.1263, 0.1646], ["Ga", "8l", 0, 0.2164, 0.3729]], "relaxed_in": "r²SCAN", "starting_structure": "a calculated one from the Alexandria database"}, "values": {"mean_charges_e": {"Cu": -0.2, "In": 0.33, "Ga": -0.06}, "charges_of_unlike_sites_e": {"Ga1": -0.16, "Ga2": -0.08, "Ga3": -0.03}, "mean_basin_volumes_Å3": {"Cu": 15.0, "In": 22.3, "Ga": 18.1}}, "ground_state": {"method": "r²SCAN", "program": "our DFT code", "energy_above_hull_meV_per_atom": 93, "magnetic_order": "none"}, "run_times": {"this_property": ["Our DFT code, r²SCAN single point with Bader charges (14 atoms, 375 k-points): 34 s on 16 vCPUs (Intel Xeon)."]}}